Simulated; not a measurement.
{"formula": "CrRhPdPt", "space_group": "P4mm", "property": "relaxed structure and formation energy", "method": {"name": "r²SCAN", "program": "dft", "known_error": "On magnetic metals in our tests, it missed measured formation enthalpies by 0.08 eV per atom and volumes by 2% on average. Its competing phases and elements may have used any of our builds. Put on one zero, their energies agreed within 0.13 meV per atom in nine of ten, but about one magnetic run in fifty ended in another state."}, "notes": ["A learned potential took the relaxation's first steps, and DFT finished it. No distortion of lower symmetry was looked for, except any that an order of spins or orbitals brings, so the crystal may be unstable against one.", "The values with spin–orbit coupling rest on a further run, with no atom moved and the spins started along c. All the others leave it out.", "The hull is built from a list of measured and predicted phases of these elements, in the same method. Most of those were relaxed by a learned potential and then loosely by DFT, which in a few left the potential's cell as it was.", "In our tests the cohesive energies of 22 transition metals missed by 0.4 eV per atom on average, and a compound carries its elements' errors in proportion.", "The states at the Fermi level are averaged over about 0.1 eV.", "Our list of phases has no other structure of this formula, so none was compared.", "r²SCAN puts the magnetic metals Cr, Fe and Co too low in energy beside many of their compounds, so one that has been made can seem unstable, most of all where that element is among its competing phases. In our tests, the formation energies of CoSb, Co₂P, Zr₂Co, HfCo₂, FeGe, FeSi and Cr₃Si lay about 0.1 to 0.2 eV per atom above measured ones, but those of Pt's alloys with Cr or Fe (CrPt₃, FePt, FePt₃ and Fe₃Pt) lay about as far below.", "r²SCAN can give a metal moments that are too large, or that the real one lacks, and can choose the wrong order."], "structure": {"cell": {"a": 2.713, "c": 7.738}, "sites": [["Cr", "1a", 0, 0, 0], ["Rh", "1b", 0.5, 0.5, 0.2292], ["Pd", "1a", 0, 0, 0.4894], ["Pt", "1b", 0.5, 0.5, 0.76]], "relaxed_in": "r²SCAN", "before_relaxation": {"source": "a calculated one from the Alexandria database", "space_group": "P4mm", "cell": {"a": 2.712, "c": 7.712}, "sites": [["Cr", "1a", 0, 0, 0], ["Rh", "1b", 0.5, 0.5, 0.2151], ["Pd", "1a", 0, 0, 0.4865], ["Pt", "1b", 0.5, 0.5, 0.7619]]}}, "values": {"formation_energy_eV_per_atom": -0.218, "energy_above_hull_meV_per_atom": 22, "cohesive_energy_eV_per_atom": 4.89, "band_gap_eV": 0.0, "states_at_fermi_level_per_eV_per_atom": 0.71, "unenhanced_sommerfeld_coefficient_mJ_per_K2_per_mol_of_atoms": 1.68, "density_g_per_cm3": 13.31, "volume_Å3_per_atom": 14.24, "magnetic_order": "antiferromagnetic", "kind_of_order_is_decided_in_this_method": true, "net_moment_μB_per_formula_unit": 0.0, "formation_energy_with_spin_orbit_eV_per_atom": -0.21, "band_gap_with_spin_orbit_eV": 0.0, "states_at_fermi_level_with_spin_orbit_per_eV_per_atom": 0.79, "dimensions_of_bonding": 3, "is_polar": true, "nearest_neighbours_Å": {"Cr–Rh": 2.61, "Cr–Pt": 2.67, "Pd–Pd": 2.71}, "neighbours": {"Cr": "4 Rh at 2.61 Å, 4 Pt at 2.67 Å and 4 Cr at 2.71 Å [cuboctahedron]", "Rh": "4 Cr at 2.61 Å, 4 Rh at 2.71 Å and 4 Pd at 2.78 Å [cuboctahedron]", "Pd": "4 Pd at 2.71 Å, 4 Rh at 2.78 Å and 4 Pt at 2.84 Å [cuboctahedron]", "Pt": "4 Cr at 2.67 Å, 4 Pt at 2.71 Å and 4 Pd at 2.84 Å [cuboctahedron]"}, "shortest_distances_of_other_pairs_Å": {"Rh–Pt": 3.63, "Cr–Pd": 3.79}, "lowest_mixture_of_other_formulas": [{"formula": "CrPt", "space_group": "P4/mmm", "share_of_atoms": 0.375, "formation_energy_eV_per_atom": -0.477, "structure_is_from": "the Materials Project"}, {"formula": "CrPd8", "space_group": "I4/mmm", "share_of_atoms": 0.281, "formation_energy_eV_per_atom": -0.078, "structure_is_from": "OQMD"}, {"formula": "Rh", "share_of_atoms": 0.25}, {"formula": "CrPt2", "space_group": "I4/mmm", "share_of_atoms": 0.094, "formation_energy_eV_per_atom": -0.413, "structure_is_from": "our own calculations"}], "energy_above_that_mixture_meV_per_atom": 22}, "notes_on_the_results": {"notes": ["The formation energy is relative to antiferromagnetic bcc Cr, fcc Rh, fcc Pd (ferromagnetic in r²SCAN, unlike the real metal; the moments lower that metal by about 10 meV per Pd atom) and fcc Pt."]}, "run_times": {"relaxation_and_ground_state": ["The learned potential PET-OMat, first guess at the structure, which DFT may not use (4 atoms): 12 s on 4 vCPUs (AMD EPYC).", "r²SCAN single point, 14 runs: from 11 s (4 atoms, 144 k-points, spin-polarised) to 83 s (16 atoms, 200 k-points, spin-polarised, light settings) on 4 vCPUs (Intel Xeon), summing to 7.0 min.", "r²SCAN single point, 5 runs (spin-polarised): from 15 s (16 atoms, 150 k-points, light settings) to 39 s (16 atoms, 1,152 k-points) on 16 vCPUs, summing to 2.3 min.", "r²SCAN relaxation (4 atoms, 726 k-points, spin-polarised, 6 steps): 43 s on 4 vCPUs (Intel Xeon).", "r²SCAN relaxation, 5 runs (spin-polarised): from 16 s (8 atoms, 400 k-points, 6 steps) to 2.4 min (16 atoms, 1,152 k-points, 4 steps) on 16 vCPUs, summing to 4.7 min.", "r²SCAN single point (4 atoms, 588 k-points, spin-polarised, light settings): 39 s on 4 vCPUs (Intel Xeon).", "r²SCAN single point with band energies (8 atoms, 2,304 k-points, bands at 172 k-points, spin-polarised): 65 s on 16 vCPUs (Intel Xeon).", "r²SCAN single point with density of states (8 atoms, 243 k-points, 1,944-point k-mesh for the density of states, spin-polarised): 27 s on 16 vCPUs (Intel Xeon).", "r²SCAN+SOC single point with density of states (8 atoms, 243 k-points, 1,944-point k-mesh for the density of states): 35 s on 16 vCPUs (Intel Xeon).", "Together these used 3.0 vCPU-hours."]}}